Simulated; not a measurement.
{"formula": "Mg2VRh5B2", "space_group": "P4/mbm", "property": "altermagnetism and spin splitting", "method": {"name": "r²SCAN", "program": "dft", "known_error": "Its classing of a given order agreed with a second analysis for all 137 antiferromagnets in our tests, so it is as sure as the calculated order and structure."}, "notes": ["The remaining notes are on the crystal's structure and ground state.", "r²SCAN can give a metal moments that are too large, or that the real one lacks, and can choose the wrong order."], "caution": "Some of these results are doubtful; see the notes after them.", "values": {"is_altermagnet": false, "largest_spin_moment_within_a_sphere_μB": 0.66, "best_other_order_less_best_altermagnet_meV_per_magnetic_atom": -0.6}, "structure": {"cell": {"a": 9.364, "c": 2.897}, "sites": [["Mg", "4g", 0.1765, 0.6765, 0], ["V", "2a", 0, 0, 0], ["Rh", "2c", 0, 0.5, 0.5], ["Rh", "8j", 0.071, 0.2149, 0.5], ["B", "4g", 0.3761, 0.8761, 0]], "relaxed_in": "r²SCAN", "starting_structure": "a calculated one from the Materials Cloud three-dimensional crystals database, as copied in the data set Massive Atomic Diversity"}, "ground_state": {"method": "r²SCAN", "program": "dft", "energy_above_hull_meV_per_atom": 4, "magnetic_order": "antiferromagnetic", "kind_of_order_is_decided_in_this_method": false}, "notes_on_the_results": {"notes": ["In the calculated order, spins are parallel out to 5.79 Å, and opposed in half of the V–V pairs at 6.62 Å and in half at 7.23 Å. The real crystal's pattern can be another.", "It isn't an altermagnet, since a translation takes one spin's atoms to the other's, which makes the two spins' bands the same at every k-point. Of the orders that were searched, the best altermagnet lies within 4 meV per V of it, which is too close to rank. That compares the best order of each sort on the structure and k-points of the search's rougher runs, and so leaves out what each gains by relaxing.", "The remaining notes are on the crystal's structure and ground state.", "The magnetic order is undecided, since the lowest states are too close to rank with confidence."]}}